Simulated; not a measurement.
{"formula": "Au3Sb2", "space_group": "P-3m1", "property": "orbital make-up of the electronic states", "method": {"name": "r²SCAN, with Löwdin's projections of the states", "program": "our DFT code", "known_error": "In our tests on 61 crystals, our DFT code and VASP agreed within 0.05 eV on a centre and 1 point on a share nine times in ten, but another choice of orbitals often changes a share by 10 to 60% of itself, and typically moves a centre by 0.1 eV, or by 0.3 for an early metal's d and 0.7 for a metal's p."}, "notes": ["Our DFT code projects the states on free atoms' orbitals, made orthogonal by Löwdin's method, and our own script averages over energy, so counts and shares are approximate.", "A shell's centre is the mean energy of the middle 80% of its filled states, over all its element's atoms, and its marks are the means around their 10% and 90% points. Its count includes its share of the bonds, so a formally empty shell has one too.", "Energies are from the Fermi level, and states are counted down to −12 eV, or −17 for Sb 5s and Sb 5p. A shell may have gaps between its marks, so its centre is a mean and needn't be a level. Weight in a distant band can pull a mark far out, and the centre too.", "Densities of states are of both spins, and are converged to about 5%, except beside narrow peaks and in dips. Those at the Fermi level are averaged over about 0.1 eV, so beside a steep edge they take in its tail.", "The rest of the states lies in shells that aren't named, such as most elements' outer s, or in no orbital, as between the atoms. Most metals' empty p shells aren't projected on, so their neighbours' counts and shares take in part of that weight.", "These states are calculated without spin–orbit coupling, which would split Au 5d and Sb 5p."], "values": {"filled_shells": {"Au 5d": {"electrons_per_atom": 9.7, "centre_eV": -4.62, "lower_mark_eV": -5.9, "upper_mark_eV": -3.0}, "Sb 5s": {"electrons_per_atom": 1.9, "centre_eV": -9.33, "lower_mark_eV": -11.1, "upper_mark_eV": -2.4}, "Sb 5p": {"electrons_per_atom": 3.4, "centre_eV": -3.64, "lower_mark_eV": -6.5, "upper_mark_eV": -0.5}}, "states_at_the_fermi_level_per_eV_per_atom": 0.47, "mean_states_per_eV_per_atom_in_ranges_from_the_fermi_level": {"−1.5 to 0 eV": 0.44, "−0.3 to 0 eV": 0.47, "0 to 0.3 eV": 0.45, "0 to 1.5 eV": 0.37}, "shares_at_the_fermi_level_percent": {"Sb 5p": 61, "Au 5d": 18, "Sb 5s": 4, "the rest": 17}, "states_at_the_fermi_level_per_eV_per_atom_of_its_element": {"Au 5d": 0.14, "Sb 5s": 0.045, "Sb 5p": 0.73}}, "structure": {"cell": {"a": 3.978, "c": 8.296}, "sites": [["Au", "1a", 0, 0, 0], ["Au", "2d", "1/3", "2/3", 0.4], ["Sb", "2d", "1/3", "2/3", 0.7927]], "relaxed_in": "r²SCAN", "starting_structure": "a calculated one from the Alexandria database"}, "ground_state": {"method": "r²SCAN", "program": "our DFT code", "energy_above_hull_meV_per_atom": 79, "magnetic_order": "none"}, "notes_on_the_results": {"notes": ["Within 1.5 eV of the Fermi level the density of states, per eV and atom and averaged over about 0.1 eV, is highest (0.48) at −0.05 eV. Within 1.5 eV of the Fermi level it is lowest (0.29) at +0.70 eV.", "The remaining notes are on the crystal's structure and ground state.", "Another structure of this formula, one from Alexandria in space group Ibam, lies 23 meV per atom below the crystal."]}, "run_times": {"this_property": ["Our DFT code, r²SCAN single point with density of states (5 atoms, 500 k-points, 2,888-point k-mesh for the density of states): 57 s on 4 vCPUs (Intel Xeon)."]}}